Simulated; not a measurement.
{"formula": "UO2(OH)2", "space_group": "Cmce", "property": "Bader charges", "method": {"name": "r²SCAN+rVV10, with Bader's analysis of the density", "program": "our DFT code", "known_error": "In our tests on over 100 crystals, our DFT code's and VASP's mean charges of an element differed by 0.01 e in the median, and by about 0.3 e at most, in perchlorates, where our DFT code's match a calculation with all the electrons."}, "notes": ["Sites are numbered by element in the order of the structure's list, and are given only where an element's atoms differ by 0.05 e or more.", "A Bader charge is not an oxidation state: in a salt it's usually smaller, and in an alloy it also counts how the atoms share the space.", "Our own script averages the atoms' charges, and gives any maximum of the density on a bond between two like atoms of a non-metal or metalloid to those atoms.", "The values leave out spin–orbit coupling.", "The remaining notes are on the crystal's structure and ground state.", "Where empty 5f levels set the gap, that in r²SCAN+rVV10 can be far narrower than a hybrid functional's, and we haven't tested it against measurement.", "With spin–orbit coupling a gap in r²SCAN+rVV10 is usually too narrow, so it needn't be nearer the real one than the gap without."], "values": {"mean_charges_e": {"U": 3.08, "O": -1.08, "H": 0.62}, "charges_of_unlike_sites_e": {"O1": -1.22, "O2": -0.94}, "mean_basin_volumes_Å3": {"U": 14.3, "O": 13.9, "H": 1.8}}, "structure": {"cell": {"a": 4.211, "b": 10.221, "c": 6.83}, "sites": [["U", "4a", 0, 0, 0], ["O", "8f", 0, 0.0707, 0.3501], ["O", "8f", 0, 0.1618, 0.9004], ["H", "8f", 0, 0.1665, 0.3548]], "relaxed_in": "r²SCAN+rVV10", "starting_structure": "a calculated one from the Materials Project"}, "ground_state": {"method": "r²SCAN+rVV10", "program": "our DFT code", "energy_above_hull_meV_per_atom": 0, "magnetic_order": "none"}, "run_times": {"this_property": ["Our DFT code, r²SCAN+rVV10 single point with Bader charges (14 atoms, 300 k-points): 26 s on 4 vCPUs (AMD EPYC)."]}}